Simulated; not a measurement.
{"material": "Al on F-terminated diamond(111)", "family": "contacts to diamond", "design": {"semiconductor": "diamond", "face": "(111)", "contact": "Al", "termination": "F"}, "name": "Al on F-terminated diamond(111)", "semiconductor": "diamond", "semiconductor_face": "(111)", "contact": "Al", "contact_structure": "fcc", "contact_space_group": "Fm-3m", "spin": "none, so any magnetic order is left out", "terminating_element": "F", "segregated_element": null, "method": "Periodic cells of alternating semiconductor and contact, each with two interfaces and its own orientation of the contact, which takes the strain. The learned potential PET-MAD chose each cell's endings and arrangement. Our DFT code then relaxed all but the semiconductor's middle in r²SCAN (PAW, 480 eV). A barrier joins r²SCAN's Fermi level to the bulk's HSE06 band edges through the electrostatic potential in that middle, with spin–orbit coupling in the valence edge. It and the interface energy are means of the cell's two interfaces. The interface energy is against the bulk semiconductor and the strained contact, whose strain energy is the learned potential's, at the chemical potentials given, which are in the middle of any range that is left free, and against the pure element for any added atoms. That with no reservoir has each cell at the potentials that favour it least, of those that the two crystals allow. A relaxation has settled once its forces are under 0.12 eV/Å and the next step promises under 0.03 eV, or once they are under 0.35 eV/Å and two steps have gained under 0.03 eV.", "check_against_measurements": {"summary": "This method failed its comparison with measurements on such contacts. Against published hole barriers of 38 contacts on bare or terminated diamond, it was 0.62 eV off (root mean square), and 0.31 eV too high on average. The difference between two contacts or terminations was 0.66 eV off, which ties with the 0.67 eV of predicting none. Compounds and interface energies are unchecked. That comparison came before terminated faces were made to keep their order, and a rerun of most of those cases was no better. The calculated gap is 5.30 eV, against a measured 5.47 (as quoted by Baumann and Nemanich, Journal of Applied Physics 83, 2072, 1998). So these values are this method's, and aren't known to be a real contact's.", "properties": {}}, "notes": ["the interface energy includes the added atoms' binding, against their own gas or crystal, so it can be negative", "every interface is clean and at 0 K; the search lets the outer 3 to 4 Å of each crystal mix, which for a reactive metal can take up most or all of the contact, as that may be only 11 Å thick", "the search is short and can miss the lowest arrangement, and the barriers have no image lowering or band bending", "the k-mesh is shifted to leave out the zone's centre, so states at a band's very edge aren't sampled; a negative barrier means that the Fermi level lies in the band, and its size is rough", "VASP supplied the band edges' small steps from the k-mesh to the true extrema, and the spin–orbit shift", "each face has one terminating atom for each of its outer atoms, and the search favoured arrangements that keep that layer on it under the contact"], "electron_barrier_eV": 0.73, "hole_barrier_eV": 4.56, "hse06_band_gap_eV": 5.3, "interface_energy_J_per_m2": -4.82, "interface_energy_with_no_reservoir_J_per_m2": -4.82, "values_are": "means over the cells", "cells_without_a_result": 0, "barrier_standard_error_eV": 0.13, "barrier_standard_error_is": "from the 0.23 eV by which such a contact's cells usually scatter", "chemical_potentials_against_the_elements_eV": {"C": 0.0, "Al": 0.0}, "cells": [{"contact_face": "(111)", "contact_strains_percent": [1.1, 1.1], "area_angstrom2": 49.4, "formula": "C162Al42F18", "electron_barrier_eV": 0.69, "hole_barrier_eV": 4.61, "interface_energy_J_per_m2": -4.84, "k_mesh": [4, 4, 1], "largest_force_eV_per_angstrom": 0.168, "relaxation_settled": true, "thickest_mixed_layer_angstrom": 0.0, "contact_atoms": 42, "contact_atoms_over_3.6_angstrom_from_the_semiconductors": 42, "structure_from_the_learned_potential": {"lattice_angstrom": [[7.553, 0.0, 0.0], [-3.777, 6.541, 0.0], [-1.194, 1.505, 36.704]], "species": ["Al", "Al", "Al", "Al", "Al", "Al", "Al", "Al", "Al", "Al", "Al", "Al", "Al", "Al", "F", "F", "F", "F", "F", "F", "F", "F", "F", "C", "C", "C", "C", "C", "C", "C", "C", "C", "C", "C", "C", "C", "C", "C", "C", "C", "C", "C", "C", "C", "C", "C", "C", "C", "C", "C", "C", "C", "C", "C", "C", "C", "C", "C", "C", "C", "C", "C", "C", "C", "C", "C", "C", "C", "C", "C", "C", "C", "C", "C", "C", "C", "C", "C", "C", "C", "C", "C", "C", "C", "C", "C", "C", "C", "C", "C", "C", "C", "C", "C", "C", "C", "C", "C", "C", "C", "C", "C", "C", "C", "C", "C", "C", "C", "C", "C", "C", "C", "C", "C", "C", "C", "C", "C", "C", "C", "C", "C", "C", "C", "C", "C", "C", "C", "C", "C", "C", "C", "C", "C", "C", "C", "C", "C", "C", "C", "C", "C", "C", "C", "C", "C", "C", "C", "C", "C", "C", "C", "C", "C", "C", "C", "C", "C", "C", "C", "C", "C", "C", "C", "C", "C", "C", "C", "C", "C", "C", "C", "C", "C", "C", "C", "C", "C", "C", "C", "C", "C", "C", "C", "C", "F", "F", "F", "F", "F", "F", "F", "F", "F", "Al", "Al", "Al", "Al", "Al", "Al", "Al", "Al", "Al", "Al", "Al", "Al", "Al", "Al", "Al", "Al", "Al", "Al", "Al", "Al", "Al", "Al", "Al", "Al", "Al", "Al", "Al", "Al"], "cartesian_positions_angstrom": [[2.137, 2.962, -14.924], [-0.018, 4.83, -14.922], [4.836, 3.896, -14.923], [1.598, 0.155, -14.923], [4.301, 1.091, -14.922], [-0.56, 2.023, -14.92], [2.678, 5.765, -14.916], [3.754, 2.653, -12.632], [-0.551, 6.394, -12.628], [-1.098, 3.584, -12.63], [1.594, 4.516, -12.614], [1.068, 1.708, -12.625], [4.298, 5.449, -12.613], [5.923, 0.785, -12.599], [5.038, 2.914, -9.842], [6.294, 0.741, -9.848], [3.776, 0.723, -9.846], [3.79, 5.095, -9.85], [0.001, 2.908, -9.845], [2.52, 2.905, -9.841], [1.261, 0.725, -9.845], [1.261, 5.096, -9.847], [-1.264, 5.096, -9.841], [5.037, 2.908, -8.455], [3.776, 0.726, -8.46], [3.778, 5.09, -8.462], [0.002, 2.907, -8.462], [-1.258, 5.09, -8.46], [2.517, 2.909, -8.456], [1.254, 5.089, -8.46], [6.293, 0.724, -8.456], [1.262, 0.725, -8.457], [5.036, 1.453, -7.967], [1.258, 3.634, -7.966], [3.779, 3.637, -7.966], [2.516, 5.811, -7.971], [0.0, 1.454, -7.964], [-0.001, 5.817, -7.965], [-2.518, 5.813, -7.963], [-1.254, 3.635, -7.965], [2.519, 1.456, -7.96], [1.261, 3.636, -6.419], [5.035, 1.456, -6.42], [0.001, 5.817, -6.42], [-2.517, 5.814, -6.417], [0.0, 1.456, -6.416], [2.519, 5.817, -6.424], [-1.259, 3.632, -6.417], [3.777, 3.635, -6.417], [2.52, 1.458, -6.415], [-0.001, 4.364, -5.904], [2.518, 4.365, -5.906], [1.259, 2.181, -5.906], [5.037, 0.002, -5.905], [-1.257, 2.18, -5.907], [3.777, 6.544, -5.908], [3.775, 2.182, -5.906], [2.517, 0.003, -5.904], [-2.516, 4.363, -5.906], [0.002, 4.357, -4.361], [1.261, 2.18, -4.361], [2.517, -0.004, -4.36], [-1.26, 2.183, -4.364], [5.037, -0.003, -4.362], [2.517, 4.361, -4.362], [0.001, 0.001, -4.365], [3.776, 2.18, -4.364], [-2.52, 4.362, -4.363], [5.034, 2.907, -3.848], [3.775, 5.088, -3.848], [6.293, 0.727, -3.852], [-0.0, 2.904, -3.852], [-1.256, 5.082, -3.851], [1.26, 0.725, -3.851], [2.519, 2.908, -3.85], [1.258, 5.087, -3.852], [3.779, 0.723, -3.854], [5.036, 2.907, -2.313], [3.777, 5.088, -2.313], [6.294, 0.727, -2.313], [0.0, 2.907, -2.313], [-1.259, 5.088, -2.313], [1.259, 0.727, -2.313], [2.518, 2.907, -2.313], [1.259, 5.088, -2.313], [3.777, 0.727, -2.313], [-1.259, 3.634, -1.799], [-2.518, 5.814, -1.799], [0.0, 1.454, -1.799], [1.259, 3.634, -1.799], [0.0, 5.814, -1.799], [2.518, 1.454, -1.799], [3.777, 3.634, -1.799], [2.518, 5.814, -1.799], [5.036, 1.454, -1.799], [-1.259, 3.634, -0.257], [-2.518, 5.814, -0.257], [0.0, 1.454, -0.257], [1.259, 3.634, -0.257], [0.0, 5.814, -0.257], [2.518, 1.454, -0.257], [3.777, 3.634, -0.257], [2.518, 5.814, -0.257], [5.036, 1.454, -0.257], [0.0, 4.361, 0.257], [-1.259, 6.541, 0.257], [1.259, 2.18, 0.257], [2.518, 4.361, 0.257], [1.259, 6.541, 0.257], [3.777, 2.18, 0.257], [5.036, 4.361, 0.257], [0.0, 0.0, 0.257], [-1.259, 2.18, 0.257], [0.0, 4.361, 1.799], [-1.259, 6.541, 1.799], [1.259, 2.18, 1.799], [2.518, 4.361, 1.799], [1.259, 6.541, 1.799], [3.777, 2.18, 1.799], [5.036, 4.361, 1.799], [0.0, 0.0, 1.799], [-1.259, 2.18, 1.799], [1.259, 5.088, 2.313], [3.777, 0.727, 2.313], [2.518, 2.907, 2.313], [3.777, 5.088, 2.313], [6.294, 0.727, 2.313], [5.036, 2.907, 2.313], [-1.259, 5.088, 2.313], [1.259, 0.727, 2.313], [0.0, 2.907, 2.313], [1.26, 5.088, 3.852], [3.776, 0.725, 3.852], [2.517, 2.908, 3.854], [3.776, 5.089, 3.854], [6.295, 0.729, 3.852], [5.037, 2.908, 3.852], [-1.261, 5.087, 3.852], [1.256, 0.725, 3.852], [-0.001, 2.905, 3.85], [2.517, 5.816, 4.362], [-1.258, 3.632, 4.363], [0.001, 5.813, 4.361], [-0.001, 1.455, 4.367], [2.518, 1.453, 4.365], [5.035, 1.454, 4.363], [3.779, 3.633, 4.363], [-2.518, 5.813, 4.369], [1.257, 3.634, 4.362], [5.032, 1.454, 5.906], [3.776, 3.634, 5.907], [0.001, 1.454, 5.909], [-1.26, 3.636, 5.907], [-2.518, 5.814, 5.91], [1.261, 3.632, 5.906], [2.519, 5.815, 5.905], [2.516, 1.454, 5.908], [-0.0, 5.814, 5.906], [1.259, 2.18, 6.417], [-1.261, 2.18, 6.418], [3.776, 6.541, 6.418], [2.518, 0.001, 6.416], [2.518, 4.362, 6.416], [3.773, 2.181, 6.417], [5.033, 4.362, 6.42], [0.003, 4.361, 6.417], [1.259, 6.541, 6.417], [-1.256, 2.178, 7.966], [-0.003, -0.003, 7.965], [-1.26, 6.541, 7.964], [-2.521, 4.36, 7.965], [1.262, 2.183, 7.964], [2.516, 4.358, 7.961], [3.782, 2.182, 7.965], [0.0, 4.362, 7.962], [1.256, 6.545, 7.966], [5.04, 2.909, 8.454], [3.774, 5.084, 8.462], [1.257, 0.726, 8.454], [6.293, 0.726, 8.459], [2.522, 2.907, 8.46], [1.258, 5.089, 8.452], [-1.258, 5.086, 8.454], [3.773, 0.728, 8.458], [0.001, 2.909, 8.454], [5.037, 2.902, 9.831], [3.786, 5.086, 9.847], [6.291, 0.729, 9.84], [1.257, 5.088, 9.834], [0.003, 2.91, 9.837], [-1.252, 5.095, 9.842], [1.259, 0.725, 9.843], [2.521, 2.908, 9.843], [3.783, 0.728, 9.845], [3.653, 1.044, 12.59], [0.943, 0.116, 12.61], [-0.672, 4.781, 12.61], [1.497, 2.913, 12.619], [2.025, 5.71, 12.618], [6.344, 1.98, 12.622], [4.187, 3.856, 12.623], [-1.21, 6.339, 14.91], [5.259, 0.73, 14.914], [3.106, 2.596, 14.915], [0.408, 1.664, 14.916], [0.945, 4.468, 14.917], [-1.75, 3.535, 14.917], [3.644, 5.404, 14.919], [0.406, 6.026, 17.207], [-2.29, 5.092, 17.207], [2.565, 4.156, 17.207], [2.026, 1.353, 17.207], [6.88, 0.42, 17.207], [-0.132, 3.222, 17.208], [4.723, 2.288, 17.207], [3.645, 1.041, 19.491], [0.947, 0.106, 19.49], [2.025, 5.714, 19.491], [1.487, 2.909, 19.492], [6.341, 1.975, 19.492], [-0.673, 4.778, 19.491], [4.184, 3.845, 19.49]]}, "structure_relaxed_in_r2scan": {"lattice_angstrom": [[7.553, 0.0, 0.0], [-3.777, 6.541, 0.0], [-1.237, 1.472, 38.269]], "species": ["Al", "Al", "Al", "Al", "Al", "Al", "Al", "Al", "Al", "Al", "Al", "Al", "Al", "Al", "F", "F", "F", "F", "F", "F", "F", "F", "F", "C", "C", "C", "C", "C", "C", "C", "C", "C", "C", "C", "C", "C", "C", "C", "C", "C", "C", "C", "C", "C", "C", "C", "C", "C", "C", "C", "C", "C", "C", "C", "C", "C", "C", "C", "C", "C", "C", "C", "C", "C", "C", "C", "C", "C", "C", "C", "C", "C", "C", "C", "C", "C", "C", "C", "C", "C", "C", "C", "C", "C", "C", "C", "C", "C", "C", "C", "C", "C", "C", "C", "C", "C", "C", "C", "C", "C", "C", "C", "C", "C", "C", "C", "C", "C", "C", "C", "C", "C", "C", "C", "C", "C", "C", "C", "C", "C", "C", "C", "C", "C", "C", "C", "C", "C", "C", "C", "C", "C", "C", "C", "C", "C", "C", "C", "C", "C", "C", "C", "C", "C", "C", "C", "C", "C", "C", "C", "C", "C", "C", "C", "C", "C", "C", "C", "C", "C", "C", "C", "C", "C", "C", "C", "C", "C", "C", "C", "C", "C", "C", "C", "C", "C", "C", "C", "C", "C", "C", "C", "C", "C", "C", "F", "F", "F", "F", "F", "F", "F", "F", "F", "Al", "Al", "Al", "Al", "Al", "Al", "Al", "Al", "Al", "Al", "Al", "Al", "Al", "Al", "Al", "Al", "Al", "Al", "Al", "Al", "Al", "Al", "Al", "Al", "Al", "Al", "Al", "Al"], "cartesian_positions_angstrom": [[2.16, 2.956, -15.784], [0.002, 4.825, -15.784], [4.857, 3.891, -15.784], [1.62, 0.153, -15.784], [4.318, 1.087, -15.784], [-0.538, 2.022, -15.784], [2.699, 5.76, -15.784], [3.746, 2.639, -13.502], [-0.571, 6.377, -13.502], [-1.11, 3.574, -13.502], [1.588, 4.508, -13.502], [1.048, 1.705, -13.501], [4.285, 5.442, -13.502], [5.904, 0.77, -13.501], [5.034, 2.91, -9.831], [6.302, 0.729, -9.83], [3.777, 0.729, -9.829], [3.773, 5.09, -9.831], [-0.004, 2.916, -9.833], [2.518, 2.913, -9.831], [1.262, 0.725, -9.83], [1.26, 5.084, -9.832], [-1.254, 5.091, -9.83], [5.038, 2.909, -8.469], [3.778, 0.73, -8.468], [3.776, 5.089, -8.469], [0.002, 2.911, -8.471], [-1.256, 5.09, -8.468], [2.522, 2.908, -8.469], [1.26, 5.088, -8.469], [6.297, 0.727, -8.469], [1.258, 0.728, -8.469], [5.039, 1.455, -7.969], [1.263, 3.634, -7.966], [3.779, 3.636, -7.966], [2.518, 5.815, -7.966], [0.001, 1.458, -7.967], [0.003, 5.817, -7.966], [-2.517, 5.815, -7.968], [-1.257, 3.636, -7.965], [2.516, 1.454, -7.967], [1.259, 3.635, -6.419], [5.036, 1.454, -6.422], [0.0, 5.815, -6.42], [-2.517, 5.815, -6.42], [0.0, 1.455, -6.422], [2.518, 5.814, -6.42], [-1.258, 3.636, -6.419], [3.778, 3.634, -6.421], [2.517, 1.454, -6.421], [0.001, 4.362, -5.907], [2.52, 4.36, -5.908], [1.259, 2.181, -5.907], [5.036, 0.001, -5.908], [-1.259, 2.181, -5.908], [3.776, 6.543, -5.907], [3.776, 2.181, -5.908], [2.519, 0.002, -5.907], [-2.518, 4.36, -5.908], [0.003, 4.364, -4.366], [1.259, 2.182, -4.365], [2.518, 0.002, -4.367], [-1.257, 2.181, -4.367], [5.036, 0.004, -4.367], [2.519, 4.362, -4.365], [0.001, -0.0, -4.367], [3.778, 2.181, -4.366], [-2.515, 4.361, -4.367], [5.038, 2.908, -3.854], [3.779, 5.088, -3.854], [6.297, 0.728, -3.853], [-0.0, 2.91, -3.854], [-1.258, 5.089, -3.854], [1.258, 0.728, -3.854], [2.519, 2.908, -3.854], [1.261, 5.092, -3.854], [3.776, 0.728, -3.853], [5.036, 2.907, -2.313], [3.777, 5.088, -2.313], [6.294, 0.727, -2.313], [0.0, 2.907, -2.313], [-1.259, 5.088, -2.313], [1.259, 0.727, -2.313], [2.518, 2.907, -2.313], [1.259, 5.088, -2.313], [3.777, 0.727, -2.313], [-1.259, 3.634, -1.799], [-2.518, 5.814, -1.799], [0.0, 1.454, -1.799], [1.259, 3.634, -1.799], [0.0, 5.814, -1.799], [2.518, 1.454, -1.799], [3.777, 3.634, -1.799], [2.518, 5.814, -1.799], [5.036, 1.454, -1.799], [-1.259, 3.634, -0.257], [-2.518, 5.814, -0.257], [0.0, 1.454, -0.257], [1.259, 3.634, -0.257], [0.0, 5.814, -0.257], [2.518, 1.454, -0.257], [3.777, 3.634, -0.257], [2.518, 5.814, -0.257], [5.036, 1.454, -0.257], [0.0, 4.361, 0.257], [-1.259, 6.541, 0.257], [1.259, 2.18, 0.257], [2.518, 4.361, 0.257], [1.259, 6.541, 0.257], [3.777, 2.18, 0.257], [5.036, 4.361, 0.257], [0.0, 0.0, 0.257], [-1.259, 2.18, 0.257], [0.0, 4.361, 1.799], [-1.259, 6.541, 1.799], [1.259, 2.18, 1.799], [2.518, 4.361, 1.799], [1.259, 6.541, 1.799], [3.777, 2.18, 1.799], [5.036, 4.361, 1.799], [0.0, 0.0, 1.799], [-1.259, 2.18, 1.799], [1.259, 5.088, 2.313], [3.777, 0.727, 2.313], [2.518, 2.907, 2.313], [3.777, 5.088, 2.313], [6.294, 0.727, 2.313], [5.036, 2.907, 2.313], [-1.259, 5.088, 2.313], [1.259, 0.727, 2.313], [0.0, 2.907, 2.313], [1.262, 5.088, 3.853], [3.78, 0.729, 3.853], [2.519, 2.907, 3.853], [3.779, 5.088, 3.853], [6.298, 0.729, 3.853], [5.036, 2.908, 3.853], [-1.257, 5.09, 3.853], [1.26, 0.73, 3.853], [0.001, 2.91, 3.854], [2.521, 5.817, 4.366], [-1.259, 3.636, 4.365], [0.003, 5.815, 4.364], [0.002, 1.457, 4.367], [2.52, 1.454, 4.366], [5.039, 1.455, 4.367], [3.777, 3.635, 4.367], [-2.516, 5.817, 4.365], [1.261, 3.635, 4.367], [5.037, 1.453, 5.907], [3.776, 3.634, 5.908], [0.001, 1.456, 5.907], [-1.258, 3.636, 5.905], [-2.518, 5.816, 5.906], [1.26, 3.634, 5.907], [2.518, 5.816, 5.907], [2.519, 1.453, 5.907], [0.002, 5.815, 5.905], [1.26, 2.181, 6.422], [-1.259, 2.183, 6.418], [3.776, 6.544, 6.421], [2.519, -0.001, 6.42], [2.517, 4.363, 6.419], [3.778, 2.18, 6.421], [5.036, 4.361, 6.419], [0.0, 4.361, 6.419], [1.259, 6.542, 6.421], [-1.26, 2.179, 7.965], [0.005, 0.0, 7.966], [-1.258, 6.545, 7.965], [-2.512, 4.365, 7.965], [1.259, 2.182, 7.968], [2.519, 4.36, 7.965], [3.781, 2.181, 7.966], [0.003, 4.364, 7.965], [1.259, 6.544, 7.966], [5.037, 2.912, 8.469], [3.778, 5.088, 8.466], [1.261, 0.73, 8.47], [6.296, 0.725, 8.467], [2.52, 2.906, 8.468], [1.262, 5.09, 8.468], [-1.256, 5.092, 8.467], [3.777, 0.729, 8.468], [-0.002, 2.91, 8.467], [5.04, 2.911, 9.832], [3.776, 5.094, 9.829], [6.296, 0.722, 9.83], [1.262, 5.091, 9.831], [-0.005, 2.912, 9.83], [-1.262, 5.088, 9.829], [1.268, 0.731, 9.832], [2.519, 2.91, 9.83], [3.773, 0.73, 9.829], [3.675, 1.06, 13.313], [0.978, 0.125, 13.312], [-0.64, 4.798, 13.313], [1.517, 2.928, 13.312], [2.057, 5.732, 13.312], [6.373, 1.994, 13.312], [4.215, 3.863, 13.312], [-1.212, 6.349, 15.589], [5.263, 0.742, 15.588], [3.104, 2.611, 15.588], [0.407, 1.676, 15.588], [0.947, 4.48, 15.588], [-1.751, 3.545, 15.588], [3.644, 5.414, 15.588], [0.393, 6.011, 17.862], [-2.305, 5.076, 17.862], [2.551, 4.142, 17.862], [2.011, 1.339, 17.862], [6.867, 0.404, 17.862], [-0.147, 3.208, 17.862], [4.709, 2.273, 17.862], [3.635, 1.028, 20.207], [0.938, 0.093, 20.207], [2.017, 5.7, 20.207], [1.477, 2.897, 20.207], [6.333, 1.962, 20.206], [-0.681, 4.766, 20.207], [4.175, 3.831, 20.207]]}}, {"contact_face": "(111)", "contact_strains_percent": [1.1, 1.1], "area_angstrom2": 49.4, "formula": "C180Al42F18", "electron_barrier_eV": 0.72, "hole_barrier_eV": 4.58, "interface_energy_J_per_m2": -4.84, "k_mesh": [4, 4, 1], "largest_force_eV_per_angstrom": 0.333, "relaxation_settled": true, "thickest_mixed_layer_angstrom": 0.0, "contact_atoms": 42, "contact_atoms_over_3.6_angstrom_from_the_semiconductors": 42, "structure_from_the_learned_potential": {"lattice_angstrom": [[7.553, 0.0, 0.0], [-3.777, 6.541, 0.0], [0.333, 0.976, 38.772]], "species": ["Al", "Al", "Al", "Al", "Al", "Al", "Al", "Al", "Al", "Al", "Al", "Al", "Al", "Al", "F", "F", "F", "F", "F", "F", "F", "F", "F", "C", "C", "C", "C", "C", "C", "C", "C", "C", "C", "C", "C", "C", "C", "C", "C", "C", "C", "C", "C", "C", "C", "C", "C", "C", "C", "C", "C", "C", "C", "C", "C", "C", "C", "C", "C", "C", "C", "C", "C", "C", "C", "C", "C", "C", "C", "C", "C", "C", "C", "C", "C", "C", "C", "C", "C", "C", "C", "C", "C", "C", "C", "C", "C", "C", "C", "C", "C", "C", "C", "C", "C", "C", "C", "C", "C", "C", "C", "C", "C", "C", "C", "C", "C", "C", "C", "C", "C", "C", "C", "C", "C", "C", "C", "C", "C", "C", "C", "C", "C", "C", "C", "C", "C", "C", "C", "C", "C", "C", "C", "C", "C", "C", "C", "C", "C", "C", "C", "C", "C", "C", "C", "C", "C", "C", "C", "C", "C", "C", "C", "C", "C", "C", "C", "C", "C", "C", "C", "C", "C", "C", "C", "C", "C", "C", "C", "C", "C", "C", "C", "C", "C", "C", "C", "C", "C", "C", "C", "C", "C", "C", "C", "C", "C", "C", "C", "C", "C", "C", "C", "C", "C", "C", "C", "C", "C", "C", "C", "C", "C", "F", "F", "F", "F", "F", "F", "F", "F", "F", "Al", "Al", "Al", "Al", "Al", "Al", "Al", "Al", "Al", "Al", "Al", "Al", "Al", "Al", "Al", "Al", "Al", "Al", "Al", "Al", "Al", "Al", "Al", "Al", "Al", "Al", "Al", "Al"], "cartesian_positions_angstrom": [[7.343, 0.385, -16.983], [0.33, 3.185, -16.981], [-1.829, 5.057, -16.981], [0.865, 5.99, -16.981], [3.028, 4.117, -16.981], [5.182, 2.251, -16.98], [2.488, 1.318, -16.975], [4.102, 5.376, -14.687], [1.414, 4.435, -14.687], [-1.29, 3.501, -14.689], [0.865, 1.637, -14.673], [5.72, 0.689, -14.682], [-0.757, 6.303, -14.667], [3.573, 2.565, -14.658], [2.523, 4.365, -11.893], [1.259, 6.535, -11.891], [3.771, 2.199, -11.905], [1.26, 2.19, -11.897], [6.309, 2.196, -11.893], [-1.247, 6.554, -11.899], [0.006, 4.356, -11.893], [-2.516, 4.354, -11.894], [7.551, 0.011, -11.889], [2.519, 4.366, -10.506], [1.259, 2.182, -10.508], [-2.517, 4.363, -10.507], [1.263, 6.546, -10.505], [0.001, 4.364, -10.508], [3.776, 6.549, -10.504], [6.298, 2.185, -10.508], [-1.255, 6.548, -10.507], [3.775, 2.187, -10.511], [1.26, 5.09, -10.019], [2.516, 2.912, -10.016], [3.781, 0.732, -10.016], [3.778, 5.095, -10.016], [1.26, 0.73, -10.015], [0.002, 2.912, -10.017], [-1.258, 5.092, -10.015], [6.292, 0.732, -10.013], [5.038, 2.91, -10.014], [1.26, 5.091, -8.472], [1.262, 0.731, -8.465], [3.781, 5.092, -8.468], [2.521, 2.911, -8.466], [3.777, 0.732, -8.467], [0.002, 2.912, -8.468], [-1.258, 5.091, -8.465], [6.298, 0.732, -8.466], [5.037, 2.911, -8.467], [2.522, 5.818, -7.957], [3.782, 3.64, -7.955], [0.001, 1.458, -7.953], [0.003, 5.819, -7.953], [-2.515, 5.819, -7.952], [1.261, 3.638, -7.956], [-1.257, 3.636, -7.955], [2.52, 1.458, -7.945], [5.039, 1.459, -7.957], [1.265, 3.635, -6.417], [-2.51, 5.819, -6.413], [-1.258, 3.638, -6.416], [3.779, 3.638, -6.415], [0.004, 1.457, -6.413], [5.036, 1.455, -6.415], [-0.002, 5.821, -6.415], [2.52, 5.817, -6.417], [2.519, 1.455, -6.406], [5.036, 4.366, -5.901], [-1.257, 2.184, -5.9], [0.005, 4.364, -5.905], [1.261, 6.543, -5.902], [-3.773, 6.543, -5.901], [2.52, 4.365, -5.906], [1.261, 2.186, -5.9], [3.778, 2.185, -5.9], [-1.256, 6.546, -5.897], [-2.514, 4.363, -4.361], [-1.259, 2.182, -4.36], [1.261, 6.543, -4.362], [2.522, 4.363, -4.368], [0.001, 4.36, -4.364], [2.519, 0.003, -4.362], [-0.002, -0.0, -4.361], [1.26, 2.183, -4.362], [3.781, 2.184, -4.36], [5.04, 2.913, -3.849], [3.78, 5.089, -3.851], [6.296, 0.729, -3.849], [0.001, 2.909, -3.85], [-1.255, 5.09, -3.85], [1.258, 0.728, -3.851], [2.52, 2.911, -3.851], [1.262, 5.087, -3.851], [3.779, 0.729, -3.85], [5.036, 2.907, -2.313], [3.777, 5.088, -2.313], [6.294, 0.727, -2.313], [0.0, 2.907, -2.313], [-1.259, 5.088, -2.313], [1.259, 0.727, -2.313], [2.518, 2.907, -2.313], [1.259, 5.088, -2.313], [3.777, 0.727, -2.313], [-1.259, 3.634, -1.799], [-2.518, 5.814, -1.799], [0.0, 1.454, -1.799], [1.259, 3.634, -1.799], [0.0, 5.814, -1.799], [2.518, 1.454, -1.799], [3.777, 3.634, -1.799], [2.518, 5.814, -1.799], [5.036, 1.454, -1.799], [-1.259, 3.634, -0.257], [-2.518, 5.814, -0.257], [0.0, 1.454, -0.257], [1.259, 3.634, -0.257], [0.0, 5.814, -0.257], [2.518, 1.454, -0.257], [3.777, 3.634, -0.257], [2.518, 5.814, -0.257], [5.036, 1.454, -0.257], [0.0, 4.361, 0.257], [-1.259, 6.541, 0.257], [1.259, 2.18, 0.257], [2.518, 4.361, 0.257], [1.259, 6.541, 0.257], [3.777, 2.18, 0.257], [5.036, 4.361, 0.257], [0.0, 0.0, 0.257], [-1.259, 2.18, 0.257], [0.0, 4.361, 1.799], [-1.259, 6.541, 1.799], [1.259, 2.18, 1.799], [2.518, 4.361, 1.799], [1.259, 6.541, 1.799], [3.777, 2.18, 1.799], [5.036, 4.361, 1.799], [0.0, 0.0, 1.799], [-1.259, 2.18, 1.799], [1.259, 5.088, 2.313], [3.777, 0.727, 2.313], [2.518, 2.907, 2.313], [3.777, 5.088, 2.313], [6.294, 0.727, 2.313], [5.036, 2.907, 2.313], [-1.259, 5.088, 2.313], [1.259, 0.727, 2.313], [0.0, 2.907, 2.313], [1.259, 5.088, 3.848], [3.776, 0.725, 3.847], [2.519, 2.908, 3.849], [3.776, 5.088, 3.855], [6.291, 0.728, 3.852], [5.036, 2.906, 3.854], [-1.261, 5.09, 3.851], [1.26, 0.724, 3.85], [-0.001, 2.904, 3.849], [2.513, 5.814, 4.364], [3.776, 3.634, 4.362], [1.258, 3.633, 4.362], [2.519, 1.454, 4.361], [5.032, 1.453, 4.367], [-2.519, 5.815, 4.365], [-1.257, 3.636, 4.364], [-0.0, 5.812, 4.363], [0.002, 1.45, 4.363], [0.001, 1.452, 5.903], [-2.519, 5.816, 5.905], [3.774, 3.632, 5.903], [5.037, 1.451, 5.909], [1.257, 3.636, 5.902], [2.518, 1.456, 5.904], [-1.26, 3.633, 5.905], [2.515, 5.813, 5.905], [-0.0, 5.81, 5.905], [2.519, 0.0, 6.415], [3.78, 2.18, 6.419], [6.296, 2.18, 6.417], [1.258, 6.538, 6.418], [5.034, 4.359, 6.416], [0.0, 4.358, 6.42], [-0.004, -0.0, 6.419], [2.516, 4.358, 6.419], [1.259, 2.181, 6.416], [-1.259, 2.18, 7.962], [1.262, 6.539, 7.961], [2.519, 0.001, 7.96], [3.775, 2.18, 7.963], [-0.001, 4.36, 7.965], [5.034, 4.362, 7.959], [-0.003, -0.001, 7.963], [2.516, 4.358, 7.962], [1.26, 2.182, 7.962], [-1.26, 5.086, 8.456], [3.78, 0.725, 8.454], [6.296, 0.728, 8.454], [3.774, 5.086, 8.45], [2.518, 2.907, 8.457], [-0.001, 2.905, 8.455], [1.259, 5.086, 8.453], [5.035, 2.91, 8.45], [1.257, 0.726, 8.45], [6.293, 0.725, 9.843], [-1.254, 5.075, 9.844], [3.781, 0.729, 9.841], [2.515, 2.892, 9.846], [3.769, 5.088, 9.84], [1.249, 5.072, 9.839], [-0.001, 2.919, 9.846], [1.258, 0.724, 9.839], [5.032, 2.903, 9.841], [-0.405, 2.91, 12.608], [1.749, 1.031, 12.618], [6.598, 0.1, 12.624], [2.295, 3.834, 12.63], [4.45, 1.977, 12.636], [0.131, 5.71, 12.637], [-2.571, 4.776, 12.637], [0.13, 1.354, 14.922], [0.669, 4.153, 14.927], [-2.025, 3.22, 14.928], [2.826, 2.285, 14.928], [4.987, 0.418, 14.929], [-1.49, 6.026, 14.929], [3.366, 5.091, 14.93], [-3.111, 6.34, 17.218], [3.364, 0.731, 17.218], [1.205, 2.599, 17.218], [-0.952, 4.469, 17.218], [6.062, 1.665, 17.218], [3.904, 3.534, 17.217], [1.745, 5.403, 17.218], [1.744, 1.046, 19.501], [4.441, 1.98, 19.5], [2.284, 3.847, 19.5], [0.125, 5.717, 19.501], [-0.415, 2.914, 19.501], [-2.572, 4.783, 19.5], [6.599, 0.11, 19.502]]}, "structure_relaxed_in_r2scan": {"lattice_angstrom": [[7.553, 0.0, 0.0], [-3.777, 6.541, 0.0], [0.374, 0.996, 40.448]], "species": ["Al", "Al", "Al", "Al", "Al", "Al", "Al", "Al", "Al", "Al", "Al", "Al", "Al", "Al", "F", "F", "F", "F", "F", "F", "F", "F", "F", "C", "C", "C", "C", "C", "C", "C", "C", "C", "C", "C", "C", "C", "C", "C", "C", "C", "C", "C", "C", "C", "C", "C", "C", "C", "C", "C", "C", "C", "C", "C", "C", "C", "C", "C", "C", "C", "C", "C", "C", "C", "C", "C", "C", "C", "C", "C", "C", "C", "C", "C", "C", "C", "C", "C", "C", "C", "C", "C", "C", "C", "C", "C", "C", "C", "C", "C", "C", "C", "C", "C", "C", "C", "C", "C", "C", "C", "C", "C", "C", "C", "C", "C", "C", "C", "C", "C", "C", "C", "C", "C", "C", "C", "C", "C", "C", "C", "C", "C", "C", "C", "C", "C", "C", "C", "C", "C", "C", "C", "C", "C", "C", "C", "C", "C", "C", "C", "C", "C", "C", "C", "C", "C", "C", "C", "C", "C", "C", "C", "C", "C", "C", "C", "C", "C", "C", "C", "C", "C", "C", "C", "C", "C", "C", "C", "C", "C", "C", "C", "C", "C", "C", "C", "C", "C", "C", "C", "C", "C", "C", "C", "C", "C", "C", "C", "C", "C", "C", "C", "C", "C", "C", "C", "C", "C", "C", "C", "C", "C", "C", "F", "F", "F", "F", "F", "F", "F", "F", "F", "Al", "Al", "Al", "Al", "Al", "Al", "Al", "Al", "Al", "Al", "Al", "Al", "Al", "Al", "Al", "Al", "Al", "Al", "Al", "Al", "Al", "Al", "Al", "Al", "Al", "Al", "Al", "Al"], "cartesian_positions_angstrom": [[7.333, 0.384, -17.901], [0.32, 3.187, -17.902], [-1.838, 5.056, -17.902], [0.86, 5.991, -17.902], [3.017, 4.122, -17.902], [5.176, 2.253, -17.902], [2.478, 1.318, -17.902], [4.129, 5.373, -15.62], [1.431, 4.437, -15.62], [-1.267, 3.504, -15.621], [0.892, 1.634, -15.621], [5.746, 0.7, -15.62], [-0.726, 6.307, -15.622], [3.589, 2.569, -15.623], [2.515, 4.357, -11.882], [1.249, 6.539, -11.893], [3.786, 2.184, -11.887], [1.244, 2.175, -11.892], [6.302, 2.172, -11.899], [-1.257, 6.535, -11.892], [0.007, 4.37, -11.892], [-2.516, 4.358, -11.895], [7.556, 0.016, -11.893], [2.52, 4.357, -10.522], [1.254, 2.182, -10.531], [-2.519, 4.362, -10.533], [1.256, 6.546, -10.533], [0.002, 4.362, -10.53], [3.78, 6.544, -10.532], [6.295, 2.178, -10.537], [-1.26, 6.537, -10.531], [3.783, 2.182, -10.528], [1.26, 5.092, -10.029], [2.518, 2.9, -10.026], [3.772, 0.728, -10.028], [3.777, 5.091, -10.025], [1.262, 0.729, -10.027], [-0.005, 2.909, -10.028], [-1.259, 5.085, -10.026], [6.294, 0.726, -10.03], [5.042, 2.91, -10.027], [1.259, 5.087, -8.481], [1.257, 0.727, -8.48], [3.775, 5.087, -8.478], [2.518, 2.907, -8.479], [3.778, 0.728, -8.481], [0.001, 2.906, -8.482], [-1.259, 5.087, -8.479], [6.294, 0.727, -8.484], [5.034, 2.907, -8.48], [2.516, 5.815, -7.968], [3.776, 3.634, -7.962], [-0.002, 1.455, -7.964], [0.0, 5.815, -7.968], [-2.518, 5.814, -7.966], [1.258, 3.634, -7.966], [-1.258, 3.632, -7.968], [2.518, 1.453, -7.966], [5.037, 1.454, -7.964], [1.259, 3.635, -6.423], [-2.518, 5.812, -6.425], [-1.259, 3.636, -6.425], [3.775, 3.635, -6.421], [-0.001, 1.453, -6.423], [5.036, 1.452, -6.423], [-0.0, 5.814, -6.426], [2.516, 5.814, -6.426], [2.518, 1.454, -6.425], [5.034, 4.36, -5.907], [-1.26, 2.182, -5.912], [0.001, 4.362, -5.909], [1.258, 6.54, -5.909], [-3.777, 6.54, -5.911], [2.517, 4.362, -5.907], [1.259, 2.18, -5.911], [3.777, 2.18, -5.911], [-1.26, 6.541, -5.913], [-2.518, 4.361, -4.366], [-1.259, 2.18, -4.37], [1.258, 6.542, -4.367], [2.517, 4.36, -4.366], [-0.001, 4.359, -4.368], [2.517, 0.001, -4.371], [0.0, 0.001, -4.37], [1.258, 2.18, -4.37], [3.776, 2.18, -4.369], [5.036, 2.906, -3.854], [3.776, 5.088, -3.854], [6.294, 0.727, -3.853], [-0.001, 2.906, -3.855], [-1.258, 5.089, -3.855], [1.259, 0.727, -3.853], [2.517, 2.905, -3.854], [1.257, 5.087, -3.855], [3.775, 0.727, -3.854], [5.036, 2.907, -2.313], [3.777, 5.088, -2.313], [6.294, 0.727, -2.313], [0.0, 2.907, -2.313], [-1.259, 5.088, -2.313], [1.259, 0.727, -2.313], [2.518, 2.907, -2.313], [1.259, 5.088, -2.313], [3.777, 0.727, -2.313], [-1.259, 3.634, -1.799], [-2.518, 5.814, -1.799], [0.0, 1.454, -1.799], [1.259, 3.634, -1.799], [0.0, 5.814, -1.799], [2.518, 1.454, -1.799], [3.777, 3.634, -1.799], [2.518, 5.814, -1.799], [5.036, 1.454, -1.799], [-1.259, 3.634, -0.257], [-2.518, 5.814, -0.257], [0.0, 1.454, -0.257], [1.259, 3.634, -0.257], [0.0, 5.814, -0.257], [2.518, 1.454, -0.257], [3.777, 3.634, -0.257], [2.518, 5.814, -0.257], [5.036, 1.454, -0.257], [0.0, 4.361, 0.257], [-1.259, 6.541, 0.257], [1.259, 2.18, 0.257], [2.518, 4.361, 0.257], [1.259, 6.541, 0.257], [3.777, 2.18, 0.257], [5.036, 4.361, 0.257], [0.0, 0.0, 0.257], [-1.259, 2.18, 0.257], [0.0, 4.361, 1.799], [-1.259, 6.541, 1.799], [1.259, 2.18, 1.799], [2.518, 4.361, 1.799], [1.259, 6.541, 1.799], [3.777, 2.18, 1.799], [5.036, 4.361, 1.799], [0.0, 0.0, 1.799], [-1.259, 2.18, 1.799], [1.259, 5.088, 2.313], [3.777, 0.727, 2.313], [2.518, 2.907, 2.313], [3.777, 5.088, 2.313], [6.294, 0.727, 2.313], [5.036, 2.907, 2.313], [-1.259, 5.088, 2.313], [1.259, 0.727, 2.313], [0.0, 2.907, 2.313], [1.26, 5.089, 3.854], [3.777, 0.727, 3.854], [2.518, 2.906, 3.854], [3.777, 5.088, 3.854], [6.294, 0.727, 3.854], [5.036, 2.906, 3.853], [-1.26, 5.087, 3.854], [1.259, 0.726, 3.854], [-0.001, 2.906, 3.853], [2.518, 5.816, 4.37], [3.777, 3.634, 4.366], [1.258, 3.634, 4.365], [2.518, 1.453, 4.368], [5.036, 1.454, 4.369], [-2.518, 5.815, 4.369], [-1.259, 3.634, 4.369], [-0.001, 5.815, 4.366], [0.0, 1.453, 4.368], [-0.0, 1.454, 5.91], [-2.516, 5.813, 5.91], [3.776, 3.633, 5.907], [5.039, 1.452, 5.91], [1.259, 3.635, 5.906], [2.518, 1.455, 5.909], [-1.26, 3.635, 5.91], [2.518, 5.815, 5.911], [-0.002, 5.812, 5.907], [2.518, 0.001, 6.423], [3.779, 2.18, 6.421], [6.295, 2.182, 6.425], [1.256, 6.54, 6.424], [5.034, 4.36, 6.424], [0.0, 4.36, 6.424], [0.001, -0.001, 6.423], [2.518, 4.361, 6.423], [1.258, 2.182, 6.422], [-1.262, 2.182, 7.97], [1.266, 6.539, 7.97], [2.518, 0.003, 7.969], [3.777, 2.179, 7.968], [0.002, 4.358, 7.97], [5.036, 4.36, 7.971], [-0.006, -0.004, 7.97], [2.516, 4.364, 7.969], [1.264, 2.18, 7.968], [-1.257, 5.089, 8.469], [3.782, 0.724, 8.469], [6.294, 0.73, 8.48], [3.776, 5.085, 8.476], [2.521, 2.911, 8.472], [0.002, 2.903, 8.47], [1.257, 5.088, 8.479], [5.032, 2.907, 8.476], [1.254, 0.725, 8.467], [6.298, 0.73, 9.842], [-1.262, 5.09, 9.83], [3.787, 0.722, 9.83], [2.524, 2.915, 9.833], [3.781, 5.085, 9.837], [1.258, 5.092, 9.841], [-0.0, 2.9, 9.831], [1.248, 0.72, 9.828], [5.032, 2.909, 9.838], [-0.443, 2.882, 13.377], [1.715, 1.014, 13.377], [6.572, 0.078, 13.377], [2.254, 3.817, 13.376], [4.414, 1.948, 13.375], [0.096, 5.686, 13.374], [-2.6, 4.751, 13.375], [0.129, 1.332, 15.654], [0.669, 4.135, 15.653], [-2.029, 3.201, 15.653], [2.828, 2.266, 15.653], [4.985, 0.397, 15.653], [-1.489, 6.004, 15.653], [3.367, 5.069, 15.653], [-3.093, 6.34, 17.927], [3.381, 0.734, 17.927], [1.224, 2.603, 17.927], [-0.935, 4.472, 17.928], [6.079, 1.668, 17.927], [3.921, 3.537, 17.928], [1.763, 5.406, 17.927], [1.758, 1.045, 20.271], [4.456, 1.979, 20.271], [2.298, 3.848, 20.271], [0.14, 5.717, 20.271], [-0.4, 2.914, 20.271], [-2.558, 4.783, 20.271], [6.614, 0.11, 20.271]]}}, {"contact_face": "(111)", "contact_strains_percent": [3.0, 3.0], "area_angstrom2": 22.0, "formula": "C80Al18F8", "electron_barrier_eV": 0.79, "hole_barrier_eV": 4.51, "interface_energy_J_per_m2": -4.78, "k_mesh": [6, 6, 1], "largest_force_eV_per_angstrom": 0.187, "relaxation_settled": true, "thickest_mixed_layer_angstrom": 0.0, "contact_atoms": 18, "contact_atoms_over_3.6_angstrom_from_the_semiconductors": 18, "structure_from_the_learned_potential": {"lattice_angstrom": [[5.035, 0.0, 0.0], [-2.518, 4.361, 0.0], [0.192, 0.633, 38.581]], "species": ["Al", "Al", "Al", "Al", "Al", "Al", "F", "F", "F", "F", "C", "C", "C", "C", "C", "C", "C", "C", "C", "C", "C", "C", "C", "C", "C", "C", "C", "C", "C", "C", "C", "C", "C", "C", "C", "C", "C", "C", "C", "C", "C", "C", "C", "C", "C", "C", "C", "C", "C", "C", "C", "C", "C", "C", "C", "C", "C", "C", "C", "C", "C", "C", "C", "C", "C", "C", "C", "C", "C", "C", "C", "C", "C", "C", "C", "C", "C", "C", "C", "C", "C", "C", "C", "C", "C", "C", "C", "C", "C", "C", "F", "F", "F", "F", "Al", "Al", "Al", "Al", "Al", "Al", "Al", "Al", "Al", "Al", "Al", "Al"], "cartesian_positions_angstrom": [[1.759, 0.094, -16.937], [-0.75, 1.542, -16.936], [1.767, 3.006, -16.936], [0.084, 3.004, -14.683], [2.604, 1.549, -14.683], [0.086, 0.095, -14.632], [-2.514, 4.354, -11.897], [2.517, -0.01, -11.898], [-1.252, 2.174, -11.893], [1.258, 2.176, -11.895], [2.523, -0.002, -10.511], [0.003, -0.001, -10.51], [-1.254, 2.181, -10.506], [1.262, 2.18, -10.508], [0.004, 2.905, -10.012], [3.783, 0.725, -10.015], [1.262, 0.723, -10.018], [2.522, 2.908, -10.016], [0.001, 2.904, -8.466], [3.777, 0.724, -8.463], [1.263, 0.722, -8.465], [2.52, 2.902, -8.462], [2.521, 1.449, -7.956], [1.26, 3.63, -7.958], [-1.255, 3.628, -7.955], [0.003, 1.45, -7.956], [2.521, 1.45, -6.418], [1.26, 3.632, -6.417], [-1.256, 3.631, -6.417], [0.005, 1.451, -6.415], [2.519, -0.002, -5.9], [3.78, 2.178, -5.9], [1.264, 2.179, -5.901], [0.003, -0.004, -5.903], [2.518, -0.0, -4.365], [3.778, 2.178, -4.362], [1.262, 2.179, -4.365], [2.52, 4.359, -4.364], [1.264, 0.725, -3.848], [0.001, 2.907, -3.856], [3.774, 0.725, -3.853], [2.52, 2.903, -3.847], [1.259, 0.727, -2.313], [0.0, 2.907, -2.313], [3.777, 0.727, -2.313], [2.518, 2.907, -2.313], [2.518, 1.454, -1.799], [1.259, 3.634, -1.799], [0.0, 1.454, -1.799], [-1.259, 3.634, -1.799], [2.518, 1.454, -0.257], [1.259, 3.634, -0.257], [0.0, 1.454, -0.257], [-1.259, 3.634, -0.257], [-1.259, 2.18, 0.257], [-2.518, 4.361, 0.257], [1.259, 2.18, 0.257], [0.0, 4.361, 0.257], [-1.259, 2.18, 1.799], [-2.518, 4.361, 1.799], [1.259, 2.18, 1.799], [0.0, 4.361, 1.799], [0.0, 2.907, 2.313], [1.259, 0.727, 2.313], [2.518, 2.907, 2.313], [3.777, 0.727, 2.313], [-0.001, 2.91, 3.85], [1.259, 0.725, 3.852], [2.522, 2.906, 3.852], [3.776, 0.73, 3.847], [-0.001, 1.455, 4.363], [1.26, 3.637, 4.359], [2.518, 1.453, 4.364], [-1.258, 3.634, 4.368], [2.519, 1.452, 5.904], [-0.002, 1.454, 5.904], [-1.258, 3.636, 5.91], [1.26, 3.637, 5.9], [0.004, 4.361, 6.418], [3.778, 2.179, 6.417], [-2.519, 4.361, 6.417], [1.26, 2.183, 6.411], [0.001, 4.363, 7.962], [3.78, 2.181, 7.964], [-2.515, 4.365, 7.964], [1.262, 2.181, 7.958], [1.262, 0.73, 8.46], [3.777, 0.728, 8.451], [0.005, 2.91, 8.454], [2.523, 2.909, 8.448], [0.004, 2.908, 9.844], [2.524, 2.906, 9.835], [1.259, 0.732, 9.846], [3.78, 0.724, 9.847], [3.65, 0.714, 12.585], [1.13, 2.166, 12.628], [-1.388, 3.623, 12.629], [1.963, 3.63, 14.882], [-0.554, 2.167, 14.882], [1.972, 0.718, 14.883], [0.284, 0.721, 17.14], [2.801, 2.175, 17.139], [0.283, 3.627, 17.14], [1.121, 2.178, 19.385], [-1.397, 3.629, 19.386], [3.637, 0.723, 19.385]]}, "structure_relaxed_in_r2scan": {"lattice_angstrom": [[5.035, 0.0, 0.0], [-2.518, 4.361, 0.0], [0.22, 0.675, 40.186]], "species": ["Al", "Al", "Al", "Al", "Al", "Al", "F", "F", "F", "F", "C", "C", "C", "C", "C", "C", "C", "C", "C", "C", "C", "C", "C", "C", "C", "C", "C", "C", "C", "C", "C", "C", "C", "C", "C", "C", "C", "C", "C", "C", "C", "C", "C", "C", "C", "C", "C", "C", "C", "C", "C", "C", "C", "C", "C", "C", "C", "C", "C", "C", "C", "C", "C", "C", "C", "C", "C", "C", "C", "C", "C", "C", "C", "C", "C", "C", "C", "C", "C", "C", "C", "C", "C", "C", "C", "C", "C", "C", "C", "C", "F", "F", "F", "F", "Al", "Al", "Al", "Al", "Al", "Al", "Al", "Al", "Al", "Al", "Al", "Al"], "cartesian_positions_angstrom": [[1.763, 0.087, -17.832], [-0.755, 1.54, -17.832], [1.763, 2.994, -17.832], [0.095, 3.012, -15.537], [2.613, 1.558, -15.537], [0.095, 0.105, -15.539], [-2.52, 4.358, -11.888], [2.522, -0.002, -11.885], [-1.261, 2.18, -11.886], [1.262, 2.187, -11.886], [2.519, 0.001, -10.526], [0.0, 0.0, -10.526], [-1.258, 2.181, -10.527], [1.258, 2.181, -10.527], [0.001, 2.908, -10.022], [3.778, 0.727, -10.023], [1.259, 0.727, -10.023], [2.518, 2.908, -10.026], [-0.0, 2.908, -8.477], [3.776, 0.727, -8.476], [1.259, 0.728, -8.476], [2.517, 2.908, -8.479], [2.518, 1.455, -7.961], [1.258, 3.634, -7.962], [-1.259, 3.634, -7.962], [-0.001, 1.455, -7.962], [2.518, 1.454, -6.42], [1.259, 3.634, -6.42], [-1.259, 3.635, -6.42], [0.0, 1.453, -6.42], [2.518, 0.0, -5.905], [3.776, 2.181, -5.906], [1.259, 2.18, -5.906], [-0.0, -0.0, -5.907], [2.519, -0.001, -4.365], [3.777, 2.18, -4.366], [1.26, 2.18, -4.367], [2.519, 4.36, -4.367], [1.26, 0.727, -3.854], [0.001, 2.906, -3.854], [3.778, 0.727, -3.854], [2.518, 2.906, -3.853], [1.259, 0.727, -2.313], [0.0, 2.907, -2.313], [3.777, 0.727, -2.313], [2.518, 2.907, -2.313], [2.518, 1.454, -1.799], [1.259, 3.634, -1.799], [0.0, 1.454, -1.799], [-1.259, 3.634, -1.799], [2.518, 1.454, -0.257], [1.259, 3.634, -0.257], [0.0, 1.454, -0.257], [-1.259, 3.634, -0.257], [-1.259, 2.18, 0.257], [-2.518, 4.361, 0.257], [1.259, 2.18, 0.257], [0.0, 4.361, 0.257], [-1.259, 2.18, 1.799], [-2.518, 4.361, 1.799], [1.259, 2.18, 1.799], [0.0, 4.361, 1.799], [0.0, 2.907, 2.313], [1.259, 0.727, 2.313], [2.518, 2.907, 2.313], [3.777, 0.727, 2.313], [-0.001, 2.906, 3.853], [1.257, 0.727, 3.851], [2.516, 2.907, 3.854], [3.777, 0.728, 3.855], [0.0, 1.453, 4.366], [1.257, 3.634, 4.364], [2.516, 1.452, 4.365], [-1.259, 3.635, 4.365], [2.517, 1.454, 5.907], [-0.001, 1.454, 5.906], [-1.26, 3.633, 5.907], [1.258, 3.634, 5.906], [-0.001, 4.361, 6.418], [3.777, 2.18, 6.42], [-2.519, 4.362, 6.419], [1.257, 2.18, 6.422], [-0.001, 4.361, 7.965], [3.775, 2.18, 7.961], [-2.518, 4.361, 7.964], [1.258, 2.178, 7.968], [1.256, 0.725, 8.471], [3.776, 0.728, 8.468], [-0.002, 2.906, 8.468], [2.516, 2.906, 8.466], [-0.004, 2.908, 9.828], [2.518, 2.907, 9.823], [1.255, 0.726, 9.831], [3.774, 0.727, 9.827], [3.621, 0.69, 13.271], [1.103, 2.144, 13.269], [-1.415, 3.597, 13.267], [1.952, 3.614, 15.553], [-0.566, 2.161, 15.553], [1.951, 0.707, 15.553], [0.277, 0.713, 17.814], [2.794, 2.166, 17.814], [0.277, 3.62, 17.814], [1.141, 2.21, 20.08], [-1.377, 3.663, 20.08], [3.659, 0.756, 20.08]]}}], "run_times": ["structure search with the learned potential PET-MAD, 3 runs (106 to 240 atoms): 961 to 1,855 s each on 16 vCPUs (AMD EPYC, Intel Xeon).", "r²SCAN relaxation in our DFT code, 3 runs (106 to 240 atoms): 274 to 685 s each on 16 vCPUs (AMD EPYC, Intel Xeon).", "r²SCAN single point in our DFT code, 3 runs (106 to 240 atoms): 251 to 567 s each on 16 vCPUs (AMD EPYC, Intel Xeon)."]}